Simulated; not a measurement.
{"formula": "Ga4GeSb2Te", "space_group": "I-42m", "property": "point defect", "of": {"defect": "Ge on Sb's site"}, "method": {"name": "HSE06 supercell at one k-point, with the atoms held where r²SCAN+rVV10 left them after a search in PBEsol, and corrected for its size", "program": "VASP 6.6.1, with our DFT code for the band gap and the permittivities, and pydefect 0.10.1 for the correction", "known_error": "This sort of defect wasn't checked systematically, but donors' levels deeper than 0.1 eV were 0.3 eV from measured ones on average, and anion vacancies' 0.5 eV."}, "notes": ["Charges from +1 to −1 were calculated, in a supercell of 48 atoms whose images lie 11.3 Å apart. There, at one mean-value k-point, away from Γ, VASP relaxed eight defect structures with PBEsol, and then, with r²SCAN+rVV10, the best at each charge that the defect held. A relaxation stops, often at its first step in the second functional, once it is predicted to gain under 4 meV more in the first or 8 meV in the second, and that gain is counted. One that runs out of steps may have up to 50 meV left. The size correction (after Kumagai and Oba) uses a static permittivity of 16.1 to 16.5 by axis.", "Only the nearest neighbours are listed, so longer bonds may be left out.", "A shallow level's depth isn't the hybrid's own, since the model takes its mass and permittivity from the study in r²SCAN.", "The remaining notes are on the crystal's structure and ground state.", "The ground state's two gaps alone don't show whether spin–orbit coupling has inverted the bands.", "Without spin–orbit coupling, a narrow gap in r²SCAN+rVV10 of a compound of Sb, Te, Hg or Tl can be too wide as well as too narrow.", "With spin–orbit coupling a gap in r²SCAN+rVV10 is usually too narrow, unless the bands are inverted, so it needn't be nearer the real one than the gap without."], "structure": {"cell": {"a": 6.022, "c": 12.047}, "sites": [["Ga", "8i", 0.228, 0.228, 0.1223], ["Ge", "2a", 0, 0, 0], ["Sb", "4d", 0, 0.5, 0.25], ["Te", "2b", 0, 0, 0.5]], "relaxed_in": "r²SCAN+rVV10", "starting_structure": "a calculated one, made by putting other elements into a structure from the Materials Project or the Crystallography Open Database and relaxing it with the learned potential PET-OMat"}, "values": {"host_band_gap_eV": 0.91, "stable_charges": [0, -1], "transition_levels": [{"charges": "0/-1", "above_valence_band_eV": 0.01, "below_conduction_band_eV": 0.9, "kind": "shallow acceptor"}]}, "ground_state": {"method": "r²SCAN+rVV10", "program": "our DFT code", "energy_above_hull_meV_per_atom": 5, "magnetic_order": "none"}, "notes_on_the_results": {"notes": ["VASP then ran HSE06 on two of the defect's structures and on the perfect cell, with the atoms held. Those are the states that were stable in r²SCAN or might become so, and the hybrid hasn't tested any other charge. The valence-band top is the perfect cell's highest level, moved by r²SCAN's step from its k-point to the true top, and the gap of 0.9 eV is HSE06's by our DFT code. These values leave out spin–orbit coupling, which narrows the ground state's gap by 0.19 eV.", "As the Fermi level rises through the gap, the defect's charge goes from 0 to −1. (0/−1) is shallow: no deeper state of its hole was found, and a hydrogen-like model with a calculated band mass of 0.26 free-electron masses binds it by roughly 0.013 eV. No positive state was found to be stable in the gap.", "Counting from the valence-band top, the study from r²SCAN+rVV10's energies, in the same gap, has (0/−1) shallow, about 0.013 eV from the valence-band top by a hydrogen-like model.", "At a charge of −1, it has 4 Ga at 2.45 Å, where Sb had 4 Ga at 2.63 Å."]}, "run_times": {"this_property": ["Our DFT code, r²SCAN single point, 2 runs (8 atoms): 8 s (75 k-points) and 9 s (200 k-points) on 4 vCPUs (Intel Xeon).", "Our DFT code, r²SCAN single point with band energies, 3 runs (8 atoms, 5×5×5 k-mesh): from 9 s (bands at 4 k-points) to 20 s (bands at 70 k-points) on 4 vCPUs (Intel Xeon), summing to 39 s.", "Our DFT code, HSE06 single point with band energies (8 atoms, 75 k-points, bands at 1 k-point): 53 s on 16 vCPUs (AMD EPYC).", "Our DFT code, r²SCAN DFPT Γ-point phonons, permittivity and Born charges with their ground state (8 atoms, 200 k-points, further k-points of its own for the field's response): 2.4 min on 16 vCPUs (Intel Xeon).", "pydefect, finite-size charge corrections, 8 runs: 2 to 3 s each on 4 vCPUs, summing to 20 s.", "Its runs, timed or not, include those on the perfect crystal, and the semilocal search for the defect's structures."]}}